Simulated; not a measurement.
{"formula": "Li3FeCuH6", "space_group": "R-3m", "property": "relaxed structure and formation energy", "method": {"name": "r²SCAN", "program": "dft", "known_error": "On compounds other than oxides and halides in our tests, it missed measured formation enthalpies by 0.06 eV per atom and volumes by 1.6% on average. Its competing phases and elements may have used any of our builds. Put on one zero, their energies agreed within 0.13 meV per atom in nine of ten, but about one magnetic run in fifty ended in another state."}, "notes": ["A learned potential took the relaxation's first steps, and DFT finished it. No distortion of lower symmetry was looked for, except any that an order of spins or orbitals brings, so the crystal may be unstable against one.", "The hull is built from a list of measured and predicted phases of these elements, in the same method. Most of those were relaxed by a learned potential and then loosely by DFT, which in a few left the potential's cell as it was.", "In our tests the cohesive energies of 22 transition metals missed by 0.4 eV per atom on average, and a compound carries its elements' errors in proportion.", "The formation energy leaves out zero-point energy, which matters with so much hydrogen.", "Our list of phases has no other structure of this formula, so none was compared.", "The gap in r²SCAN is typically 20 to 30% too narrow, by our tests.", "r²SCAN puts the magnetic metals Cr, Fe and Co too low in energy beside many of their compounds, so this crystal's energy above the hull may be too high."], "structure": {"cell": {"a": 8.201, "c": 4.787}, "sites": [["Li", "9d", 0.5, 0, 0.5], ["Fe", "3a", 0, 0, 0], ["Cu", "3b", 0, 0, 0.5], ["H", "18h", 0.0908, 0.9092, 0.1966]], "relaxed_in": "r²SCAN", "before_relaxation": {"source": "a calculated one, made by putting other elements into a structure from the Materials Project or the Crystallography Open Database and relaxing it with the learned potential PET-OMat", "space_group": "R-3m", "cell": {"a": 8.178, "c": 4.837}, "sites": [["Li", "9d", 0.5, 0, 0.5], ["Fe", "3a", 0, 0, 0], ["Cu", "3b", 0, 0, 0.5], ["H", "18h", 0.0921, 0.9079, 0.1935]]}}, "values": {"formation_energy_eV_per_atom": -0.253, "energy_above_hull_meV_per_atom": 48, "cohesive_energy_eV_per_atom": 2.74, "band_gap_eV": 1.51, "gap_is_direct": false, "least_direct_gap_eV": 1.94, "density_g_per_cm3": 2.61, "volume_Å3_per_atom": 8.45, "magnetic_order": "none", "dimensions_of_bonding": 3, "is_polar": false, "nearest_neighbours_Å": {"Fe–H": 1.6, "Cu–H": 1.94, "Li–H": 2.05}, "neighbours": {"Li": "6 H (2 at 2.05 and 4 at 2.06 Å)", "Fe": "6 H at 1.60 Å and 2 Cu at 2.39 Å (Cu–Fe–Cu 180°) [FeH₆ octahedron]", "Cu": "6 H at 1.94 Å and 2 Fe at 2.39 Å (Fe–Cu–Fe 180°)", "H": "1 Fe at 1.60 Å, 1 Cu at 1.94 Å and 3 Li (1 at 2.05 and 2 at 2.06 Å)"}, "shortest_distances_of_other_pairs_Å": {"Li–Fe": 2.5, "Li–Li": 2.85, "Li–Cu": 2.85}, "lowest_mixture_of_other_formulas": [{"formula": "Li4FeH6", "space_group": "R-3c", "share_of_atoms": 0.75, "formation_energy_eV_per_atom": -0.402, "structure_is_by_analogy": true}, {"formula": "H2", "share_of_atoms": 0.136}, {"formula": "Cu", "share_of_atoms": 0.091}, {"formula": "Fe", "share_of_atoms": 0.023}], "energy_above_that_mixture_meV_per_atom": 48}, "notes_on_the_results": {"notes": ["Through its 6 H, Li shares faces with 2 Fe, edges with 4 Li and 2 Cu, and corners with 4 Li (Li–H–Li 170°) and 2 Cu. Through its 6 H, Fe shares faces with 6 Li and 2 Cu. Through its 6 H, Cu shares faces with 2 Fe, edges with 6 Li, and corners with 6 Li.", "The formation energy is relative to bcc Li, ferromagnetic bcc Fe, fcc Cu and H₂ molecules.", "No moments survive from a start with parallel spins.", "The band gap is indirect, from Γ to the zone-boundary point k = (0, 1, 0.5). The least direct gap lies at a point near k = (0, 0.79, 0.35). Here k is in the reciprocal axes of the conventional cell."]}, "run_times": {"relaxation_and_ground_state": ["The learned potential PET-OMat, first guess at the structure, which DFT may not use (11 atoms): 12 s on 4 vCPUs (Intel Xeon).", "r²SCAN single point, 2 runs (11 atoms): 6 s (5×5×5 k-mesh, spin-polarised) and 7 s (8×8×8 k-mesh) on 4 vCPUs (Intel Xeon 6975P-C).", "r²SCAN relaxation (11 atoms, 5×5×5 k-mesh, 7 steps): 4 s on 16 vCPUs (AMD EPYC).", "r²SCAN single point with band energies, 3 runs (11 atoms, 5×5×5 k-mesh): from 4 s (bands at 19 k-points) to 20 s (bands at 103 k-points) on 4 vCPUs, summing to 28 s.", "Together these used 4.6 vCPU-minutes."]}}